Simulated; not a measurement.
{"formula": "LiMn2SnO6", "space_group": "P1", "property": "refractive index and optical absorption", "method": {"name": "r²SCAN+U by independent particles, moved to HSE06's gap, without excitons, local fields, phonons or spin–orbit coupling", "program": "dft", "known_error": "We have no test on magnets, and in our tests on 54 other crystals with direct gaps over 1.2 eV, it missed the refractive index measured below the gap by 3% on average."}, "notes": ["Spin–orbit coupling, which is left out, may change the gap and this spectrum.", "HSE06 can hold up moments and open a false gap in a compound that is really a metal, as many with one d electron or a mixed valence are.", "The onsets share the error of HSE06's gap. In our tests on 44 magnetic insulators of 3d metals, HSE06 missed the measured gap, mostly an edge of absorption, by 0.7 eV on average, and was usually too wide.", "Coordinates of k are in the reciprocal axes of the conventional cell.", "The remaining notes are on the crystal's structure and ground state.", "In our tests on oxides, the gap in r²SCAN with a U missed measured ones by 0.5 eV on average, and was about as often too wide as too narrow.", "r²SCAN+U can choose the wrong magnetic order, or give one to a crystal that really has none."], "caution": "Some of these results are doubtful; see the notes after them.", "structure": {"cell": {"a": 5.007, "b": 5.11, "c": 5.308, "alpha": 63.53, "beta": 89.67, "gamma": 61.4}, "sites": [["Li", "1a", 0, 0, 0], ["Mn", "1a", 0.214, 0.5643, 0.6328], ["Mn", "1a", 0.7266, 0.5464, 0.1449], ["Sn", "1a", 0.5128, 0.9713, 0.5292], ["O", "1a", 0.1144, 0.0374, 0.3626], ["O", "1a", 0.3202, 0.11, 0.8312], ["O", "1a", 0.4495, 0.446, 0.3611], ["O", "1a", 0.5753, 0.4864, 0.844], ["O", "1a", 0.8365, 0.7229, 0.3559], ["O", "1a", 0.9357, 0.722, 0.8474]], "relaxed_in": "r²SCAN+U (U = 1.7 eV on Mn)", "starting_structure": "a calculated one from the Alexandria database"}, "values": {"refractive_index_at_long_wavelengths": 2.47, "electronic_permittivity": 6.09, "refractive_index_at_589_nm": 2.82, "refractive_index_at_589_nm_by_polarisation": {"at 20° from a": 2.56, "at 15° from c": 2.71, "at 25° from b": 3.17}, "birefringence_at_long_wavelengths": 0.072, "birefringence_at_589_nm": 0.616, "abbe_number": null, "onset_of_direct_absorption_at_1_per_μm_eV": 1.62, "onset_above_band_gap_eV": 0.41, "onset_of_direct_absorption_at_10_per_μm_eV": 2.15, "direct_absorption_at_589_nm_per_μm": 6.8, "efficiency_of_an_ideal_solar_cell_0.5_μm_thick_by_direct_absorption_percent": 20.3}, "ground_state": {"method": "r²SCAN+U", "program": "dft", "energy_above_hull_meV_per_atom": 106, "magnetic_order": "ferromagnetic"}, "notes_on_the_results": {"notes": ["Every transition is moved up by 1.19 eV, which makes the least direct gap 1.62 eV, as in HSE06. The band gap in HSE06 is 1.20 eV, and without phonons nothing is absorbed between the two.", "The transition across r²SCAN+U's least direct gap, at a point near k = (0.04, 0.37, 0.15), is weak: its Kane energy 2|p|²/m is 0.18 eV, as a mean over polarisations. No transition at that point up to 3.0 eV higher has a mean Kane energy of 1 eV.", "Some polarisation reaches 1 per μm at 1.62 eV, and at 1.77 eV all of them do, a spread of 0.15 eV. The first polarisation lies at 22° from a and the last at 17° from b, 89° apart.", "Up to 9 eV, the mean ε₂, smoothed by 0.1 eV, has peaks of 2.5 at 2.3 eV, 5.3 at 3.2 eV and 5.9 at 5.7 eV.", "Light of 589 nm lies above the direct gap, so the index there is the real part of a complex one, which we haven't tested and which can change fast with the wavelength. The mean index doesn't rise from 656 nm to 486, where it is 2.74 and 2.58, so it has no Abbe number.", "Sunlight (AM1.5G) offers 39.8 mA/cm² above the band gap of 1.20 eV, of which a film 500 nm thick on a mirror, with no reflection at its front, absorbs 24.7 by direct transitions. With only the radiative loss of a perfect absorber with that gap, a film's efficiency would be 20.3%. With so indirect a gap a real film also absorbs with a phonon's help, as silicon does, and could be far more efficient. That is as uncertain as the absorption near the edge.", "The shift exceeds the gap that it corrects, so the strength of the absorption near the edge is uncertain. Where that absorption is strong, the index is uncertain too, even at long wavelengths. In a magnet one shift for all transitions is crude, and those within an ion's own shell, which colour many such crystals, are missing.", "The remaining notes are on the crystal's structure and ground state.", "The gap depends on the magnetic order: on the k-points of the final runs in r²SCAN+U, an order with opposed spins at +9.9 meV per Mn has a gap of about 0.6 eV, where the given order has none."]}, "run_times": {"this_property": ["HSE06 single point with band energies (10 atoms, 4×4×4 k-mesh, bands at 3 k-points, spin-polarised): 44 s on 16 vCPUs (Intel Xeon).", "r²SCAN+U single point with independent-particle optics (10 atoms, 10×10×10 k-mesh, 81 bands, k·p interpolation between the k-points, spin-polarised): 5.1 min on 16 vCPUs (Intel Xeon).", "r²SCAN+U single point with independent-particle optics (10 atoms, 10×10×10 k-mesh, 1 k-point for the optics, 22 empty bands, spin-polarised): 3.7 min on 16 vCPUs (Intel Xeon).", "Together these used 2.5 vCPU-hours."]}}